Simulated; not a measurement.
{"fragment": "SiClN(CH3)2", "formula": "SiC2H6NCl", "face": "CoSi₂(110)", "about": "Part of a network of reactions for the thermal atomic layer deposition of CoSi2 on itself. The slab was cut from the crystal at rev-vdW-DF2's lattice (a = 5.349 Å), and is 7.6 Å thick, with its lowest 60% of atoms held and Co and Si outermost. In rev-vdW-DF2 its surface energy is 16% above that of the lowest face that was tried, (111), at chemical potentials midway between those of the film's equilibria with its two neighbouring solids. In rev-vdW-DF2's tests of this slab with Cl, CO and an adatom, a finer k-mesh than the energies' moved an energy of adsorption by up to 0.03 eV (1.8%), a wider cell (where the site was the same) by 0.02 eV (1.3%), and more held layers by 0.03 eV (1.8%), where the percentages are of those energies' mean size.", "method": "Plane-wave PAW DFT. rev-vdW-DF2 made the structures and vibrations, from starts that learned potentials proposed, and r²SCAN+rVV10, optB88-vdW and RPBE are single points on those structures. optB88-vdW is close kin to rev-vdW-DF2, so their agreement shows little, and RPBE has no dispersion, so it binds large fragments too weakly. A star marks what is adsorbed. Each fragment is alone in its cell on a clean face, where a film that grows is crowded and rough. Energies are electronic, with no zero-point energy unless they say so. The slab is Co30Si60, with its lowest 54 atoms held, in a cell of 1.21 nm² by 25 Å, with a dipole correction. Its k-mesh is 2×2 shifted for structures and 3×3 shifted for energies, which are extrapolated from a Gaussian smearing of 0.2 eV. Each energy had a search for lower electronic states. rev-vdW-DF2's also tested for a magnet, and the other methods have spin only where it found one. Free molecules and solids were relaxed in rev-vdW-DF2 too, in cells and meshes of their own, and each method has one cutoff for them and the slab. Atoms count as bonded within 1.22 times the sum of their covalent radii plus 0.1 Å, and hollows of different stacking aren't told apart. Wavenumbers are with the slab held still, so by the reduced mass the stretch of a bond to one of its atoms is too low, by up to about half where that atom is much the lighter.", "search": "The learned potential PET-MAD relaxed 112 starts, which were made by docking it at random sites. It then tried 96 changes to the lowest. Another learned potential relaxed 144 more starts. DFT relaxed 5 of the proposed structures.", "known_errors": ["Against 9 binding energies of H, O and small molecules on Ru, Rh and Ir, derived from measurements, the mean absolute error was 0.33 eV (29% of the mean size) in rev-vdW-DF2, 0.49 (43%) in r²SCAN+rVV10, 0.33 (29%) in optB88-vdW and 0.29 (25%) in RPBE. In rev-vdW-DF2, all of them were too strong. RPBE's error is mostly that of NH₃ and two alkanes, which it binds too weakly or not at all. In rev-vdW-DF2, 7 differences between them of over 0.2 eV (0.61 on average) were 25% off, and 100% had the right sign. So rev-vdW-DF2 missed our pass mark (0.2 eV and 25%, with differences under 50% off and 85% right in sign). Trends between faces are barely tested. No measured case had a halogen, a precursor or a large ligand, or was on Mo or a compound.", "A random 75 early fragments were searched again, about three times as hard and from another seed. In rev-vdW-DF2 that found a state over 0.1 eV lower (3% of a mean formation energy) in 6 of them, by at most 0.8 eV. The larger ones among them had had about 50 to 65 starts on PET-MAD, where later ones have 112."], "first_starts_that_became_something_else_on_PET-MAD": {"SiN(CH3)2* + Cl*": 6, "N(CH3)2* + SiCl*": 2, "N(CH3)2* + Cl* + Si*": 1}, "formation_energy_eV": {"reaction": "2 CH4(g) + NH3(g) + SiH4(g) + HCl(g) → SiClN(CH3)2* + 5 H2(g)", "rev-vdW-DF2": -0.45, "r²SCAN+rVV10": -0.4, "optB88-vdW": -0.43, "RPBE": 1.26, "range": "1.71 eV, 269% of their mean size (0.05 eV without RPBE)", "signs": "differ, but only by RPBE's"}, "in_rev-vdW-DF2": {"bonded": "N to 1 Si; Si to 1 Co and 3 Si", "bonds_to_the_slab_Å": {"N5–Si(s)": [2.01], "Si10–Co(s)": [2.35], "Si10–Si(s)": [2.54, 2.6, 2.85]}, "own_bonds_Å": {"C1–N5": 1.5, "N5–C6": 1.49, "N5–Si10": 1.97, "Si10–Cl11": 2.1}, "bader_charge_e": -0.26, "bader_charges_e": {"C1": 0.26, "N5": -1.44, "C6": 0.25, "Si10": 1.21, "Cl11": -0.73}, "work_function_eV": {"clean": 5.09, "with_it": 4.54}, "d_band_centre_of_the_bonded_atoms_when_clean_eV": -1.17, "largest_move_of_a_slab_atom_Å": 0.33, "wavenumbers_cm-1": "61 88 116 131 167 189 203 217 249 294 326 358 455 480 507 839 976 1063 1072 1134 1176 1371 1397 1404 1422 1429 1440 2885 2919 2978 2992 3012 3017", "poses_and_their_eV_above_it_on_the_structures_mesh": [["N to 1 Si; Si to 1 Co and 2 Si", -0.02], ["N to 1 Si; Si to 1 Co and 3 Si", 0.0], ["N to 1 Co; Si to 1 Co and 2 Si", 0.0], ["N to 1 Co; Si to 1 Co and 2 Si", 0.03], ["Si to 1 Co and 1 Si", 0.09]], "structure_Å": "C1 0.00 0.00 2.66; H2 -0.46 -0.99 2.76; H3 -0.73 0.68 2.18; H4 0.26 0.40 3.65; N5 1.24 -0.11 1.82; C6 2.18 -0.97 2.59; H7 1.73 -1.97 2.73; H8 3.13 -1.10 2.04; H9 2.40 -0.51 3.57; Si10 1.95 1.67 1.40; Cl11 2.19 2.37 3.37; Si(s) 0.75 -0.88 0.03; Co(s) 3.85 2.15 0.12; Si(s) -0.09 2.70 0.13; Si(s) 2.18 3.70 -0.12; Si(s) 3.58 -0.03 -0.18"}, "run_times": ["a search for a fragment's poses with the learned potential PET-MAD (101 atoms): 1,115 s on 16 vCPUs (Intel Xeon).", "relaxations with a learned potential, and not DFT (101 atoms): 31 s on one shared H100.", "rev-vdW-DF2 relaxation of a slab, 6 runs (90 to 101 atoms): 25 to 599 s each on 16 vCPUs (AMD EPYC, Intel Xeon).", "rev-vdW-DF2 single point on a slab, with a search for lower electronic states, 4 runs (90 to 101 atoms): 59 to 668 s each on 16 vCPUs (AMD EPYC, Intel Xeon).", "r²SCAN+rVV10 single point on a slab, with a search for lower electronic states, 2 runs (90 to 101 atoms): 132 to 239 s each on 16 vCPUs (AMD EPYC, Intel Xeon).", "optB88-vdW single point on a slab, with a search for lower electronic states, 2 runs (90 to 101 atoms): 120 to 154 s each on 16 vCPUs (Intel Xeon).", "RPBE single point on a slab, with a search for lower electronic states, 2 runs (90 to 101 atoms): 38 to 129 s each on 16 vCPUs (AMD EPYC, Intel Xeon).", "rev-vdW-DF2 force constants of an adsorbate by finite differences in the DFT code, 2 runs (101 atoms): 866 to 1,100 s each on 16 vCPUs (AMD EPYC, Intel Xeon)."]}